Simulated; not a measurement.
{"material": "amorphous SiO₂/largely crystalline HfO₂ with an oxide layer of Te, at 10.9×10¹⁴ cations/cm²", "family": "thinner and thicker dipole layers between amorphous silica and largely crystalline hafnia", "design": {"dopant": "Te", "codopant": null, "share": 50, "cations": 12}, "added_cations_1e14_per_cm2": {"Te": 10.88}, "method": "Learned potentials made this structure. NEP89 quenched the two films, and PET-MAD relaxed them, and then, with every mass set to 25 u, melted the middle of the stack at 5000 K, held it at 3200 K for 4.5 ps, cooled it to 1400 K in 9 ps and then to 100 K, and relaxed it. r²SCAN at 500 eV (PAW, Γ point, dipole correction) then relaxed it for up to 12 steps, towards 0.12 eV/Å. Atoms tagged 0 stayed where the potentials put them, and those tagged 2 moved as one body. The undoped stacks' and crystalline oxides' values were calculated beforehand in the DFT code, with the same PAW files. A threshold shift is the vacuum step of a blank, which is the same stack with a layer of HfO₂, less this stack's. The blank's layer has as many cations as this one. What HSE06 adds to the blank is taken from a blank with eight. No cell was tested for whether bonds still join the silica to the hafnia.", "check_against_measurements": "At this dose the method failed its check. With La, Al and Y, mean shifts from the blank were 0.37 V off, where predicting no shift gives 0.29, though the three came out in the measured order. From the stack with no layer, which wasn't the check's zero, they were 0.20 V off. The measured values were interpolated or scaled from other doses, and the other elements and quantities are unchecked at this one. No measured shift was compared for Te.", "limits": "There is no silicon channel, gate metal or fixed charge, and the layer was put at the interface by hand. The potentials have no explicit long-range electrostatics. PET-MAD's energies favour large dipoles more than r²SCAN's do, so it probably exaggerates differences between layers. The slab's free faces can set its gap. The melt's height is fixed by an assumed volume for each oxide, which the added thickness mostly repeats.", "note": "This is one small glass. Its step scatters from glass to glass by 0.6 to 1.2 V, depending on the layer, so only the mean of many is a prediction. A state's shares are as the DFT code divides it among the atoms, and another division would give other shares.", "zero_of_the_shifts": "The blank only adds HfO₂ to HfO₂, which should shift nothing, yet its vacuum step lies 0.41 ± 0.05 V from that of the stack with no layer, for an unknown cause. So the zero of these shifts is unsure by about that much, and those from the blank were mostly more negative than the measured ones.", "threshold_shift_of_all_cells_V": {"mean": -0.941, "standard_error": 0.08, "cells": 128, "mean_from_the_stack_with_no_layer": -0.531}, "r2SCAN": {"vacuum_step_hafnia_less_silica_eV": -0.75, "slab_gap_eV": 1.502, "highest_filled_state_shares": {"O": 0.32, "Si": 0.02, "Hf": 0.0, "Te": 0.66}, "lowest_empty_state_shares": {"O": 0.45, "Si": 0.01, "Hf": 0.02, "Te": 0.52}, "threshold_shift_V": -0.486, "largest_force_left_eV_per_angstrom": 1.091, "dopants": {"Te": {"effective_coordination_number": 3.29, "oxygen_bond_angstrom": 1.942, "share_of_its_oxygens_on_Si": 0.33, "share_of_its_oxygens_on_Hf": 0.42}}, "Si_O_Si_bridges": 41, "oxygens_on_one_Si": 14, "O_O_bonds": 1}, "structure_from_the_learned_potentials": {"cell_angstrom": [10.5, 10.5, 32.0], "elements": "O Si O O Si Si O O O O O Si O Si O Si O O Si O O O O Si Si O Si O Si O Si O O O Si Si O O Si O O O Si O Si O Si Si Si O O O Si Si O O O Si O O O O O O O Si O O O O O O O O O Hf Hf O O O O O O O O Hf O O O O O O O Hf O O O O O O Hf Hf O O O O Hf O Hf Hf O O O Hf Hf O O O O Hf O O O Hf O Hf O O O Hf Hf Hf O Hf O Hf O Hf Hf Hf Hf O O Hf Te O Te O O Te Te O O O O Te O Te Te Te O O O O O O Te O O Te Te O O O O O O O O Te", "tags": "100000110010011000101101101111001010101110010001001100001110001000001010212211122222122112221212211112211111122111121221112122222222221111221111111111111111111111111111111111111111", "positions_angstrom": [[8.402, 9.362, 9.777], [5.124, 1.172, 6.351], [5.323, 3.706, 8.689], [8.865, 1.651, 6.054], [7.66, 2.62, 6.573], [10.136, 1.412, 7.024], [4.933, 1.13, 12.784], [1.451, 9.577, 10.256], [8.237, 4.099, 6.32], [4.528, 6.225, 8.695], [8.711, 9.422, 14.527], [8.641, 9.618, 8.181], [7.549, 8.554, 5.329], [0.059, 2.575, 11.553], [1.697, 2.568, 11.328], [0.167, 6.698, 8.715], [8.772, 8.165, 7.479], [3.753, 8.69, 9.156], [2.853, 9.99, 9.522], [9.89, 0.076, 7.902], [10.45, 3.84, 10.477], [0.286, 9.871, 16.794], [0.75, 8.021, 7.919], [0.665, 10.202, 11.517], [8.179, 2.557, 13.421], [2.434, 0.303, 8.215], [7.119, 8.913, 10.652], [7.534, 8.486, 12.162], [1.519, 3.522, 9.938], [3.007, 4.204, 9.878], [5.025, 7.752, 8.74], [9.002, 6.321, 5.511], [6.007, 2.168, 10.484], [10.246, 2.674, 8.053], [0.049, 7.335, 11.89], [6.013, 2.256, 8.886], [1.403, 6.819, 12.668], [3.163, 4.462, 7.292], [1.684, 6.507, 14.258], [9.64, 2.964, 12.844], [6.175, 10.172, 10.966], [3.552, 1.296, 5.971], [1.809, 5.321, 6.99], [7.494, 1.485, 12.434], [9.44, 5.14, 6.539], [1.423, 5.681, 8.542], [2.34, 0.419, 6.605], [4.077, 6.043, 15.823], [8.935, 7.883, 5.87], [7.305, 10.165, 7.456], [3.601, 0.345, 10.698], [7.242, 3.909, 13.593], [4.047, 4.688, 8.684], [1.264, 8.144, 6.37], [5.156, 1.198, 7.989], [0.493, 4.634, 6.269], [6.212, 7.844, 9.864], [6.142, 1.108, 11.661], [2.977, 5.615, 16.916], [9.471, 5.82, 8.017], [0.996, 1.225, 6.199], [10.416, 8.448, 5.466], [0.739, 7.406, 18.074], [2.024, 6.709, 6.123], [6.22, 2.295, 5.861], [6.49, 9.203, 6.408], [7.465, 2.416, 8.177], [5.609, 8.139, 7.264], [10.439, 6.952, 10.322], [2.268, 9.375, 6.082], [1.191, 2.793, 8.452], [5.518, 10.246, 5.674], [4.382, 4.963, 26.621], [5.469, 4.915, 22.96], [6.866, 10.212, 24.853], [8.341, 3.212, 26.24], [9.341, 6.687, 22.47], [5.454, 8.454, 22.973], [3.311, 6.743, 14.542], [1.616, 3.209, 24.854], [4.384, 8.461, 26.617], [6.863, 3.213, 24.857], [9.588, 3.221, 24.653], [4.384, 1.462, 26.618], [2.665, 6.667, 21.02], [5.751, 4.963, 25.148], [4.341, 10.214, 24.66], [10.494, 6.377, 20.699], [7.97, 3.173, 21.005], [1.616, 6.709, 24.856], [1.942, 1.457, 26.668], [9.636, 1.464, 26.606], [5.478, 1.47, 22.98], [0.503, 4.959, 25.139], [5.464, 3.184, 21.013], [7.196, 8.463, 26.668], [1.941, 4.957, 26.669], [0.19, 1.448, 23.032], [2.951, 1.489, 22.735], [5.668, 9.584, 16.471], [9.37, 7.166, 19.106], [0.506, 8.458, 25.137], [4.338, 6.714, 24.662], [0.268, 3.191, 21.162], [6.847, 4.796, 19.098], [6.361, 8.328, 18.972], [6.745, 1.502, 21.232], [8.052, 10.218, 20.868], [6.661, 8.452, 21.269], [0.506, 1.458, 25.136], [7.197, 1.461, 26.667], [5.0, 4.815, 15.169], [8.175, 1.421, 22.743], [9.321, 10.23, 22.56], [4.128, 3.198, 22.543], [1.942, 8.46, 26.668], [3.55, 0.609, 17.378], [6.865, 6.712, 24.858], [1.619, 10.21, 24.851], [1.481, 4.924, 21.243], [8.057, 6.893, 20.675], [2.93, 4.875, 22.719], [9.635, 4.964, 26.613], [9.314, 3.207, 22.538], [9.636, 8.46, 26.608], [8.342, 6.71, 26.241], [4.336, 3.217, 24.662], [9.589, 6.713, 24.652], [7.194, 4.962, 26.671], [3.087, 3.208, 26.246], [8.342, 10.21, 26.238], [5.753, 1.461, 25.146], [9.592, 10.213, 24.652], [3.088, 10.208, 26.244], [0.276, 8.382, 22.872], [6.722, 4.866, 21.156], [2.792, 3.199, 20.825], [4.107, 6.618, 22.541], [3.088, 6.708, 26.246], [5.754, 8.462, 25.146], [4.158, 10.262, 22.559], [8.176, 5.051, 22.621], [0.237, 5.067, 22.948], [1.444, 1.452, 21.344], [7.828, 4.441, 17.542], [8.187, 8.446, 22.686], [1.527, 8.52, 16.792], [9.415, 3.59, 17.955], [8.244, 1.896, 14.874], [4.918, 8.475, 17.897], [2.78, 2.836, 18.748], [1.688, 4.492, 18.961], [0.189, 10.319, 21.074], [1.754, 0.096, 12.718], [6.224, 6.409, 13.112], [8.784, 0.426, 19.002], [0.896, 7.682, 15.149], [3.629, 10.159, 12.594], [5.545, 4.73, 13.306], [4.676, 0.699, 15.953], [1.877, 3.061, 16.829], [5.159, 6.999, 16.598], [5.517, 10.204, 21.076], [8.952, 9.014, 18.772], [9.354, 6.701, 12.862], [10.337, 8.932, 12.087], [8.016, 7.715, 13.798], [2.742, 10.194, 20.996], [5.529, 6.68, 21.098], [1.113, 4.776, 16.96], [1.633, 8.56, 21.296], [10.199, 0.982, 11.273], [8.39, 0.466, 16.945], [1.267, 5.066, 14.802], [7.05, 1.186, 19.102], [2.942, 8.462, 22.744], [3.519, 10.368, 14.666], [1.548, 1.544, 19.223], [8.617, 6.21, 17.54], [9.521, 0.456, 15.475]]}, "structure_after_r2SCAN": {"cell_angstrom": [10.5, 10.5, 32.0], "elements": "O Si O O Si Si O O O O O Si O Si O Si O O Si O O O O Si Si O Si O Si O Si O O O Si Si O O Si O O O Si O Si O Si Si Si O O O Si Si O O O Si O O O O O O O Si O O O O O O O O O Hf Hf O O O O O O O O Hf O O O O O O O Hf O O O O O O Hf Hf O O O O Hf O Hf Hf O O O Hf Hf O O O O Hf O O O Hf O Hf O O O Hf Hf Hf O Hf O Hf O Hf Hf Hf Hf O O Hf Te O Te O O Te Te O O O O Te O Te Te Te O O O O O O Te O O Te Te O O O O O O O O Te", "tags": "100000110010011000101101101111001010101110010001001100001110001000001010212211122222122112221212211112211111122111121221112122222222221111221111111111111111111111111111111111111111", "positions_angstrom": [[8.425, 9.347, 9.765], [5.124, 1.172, 6.351], [5.323, 3.706, 8.689], [8.865, 1.651, 6.054], [7.66, 2.62, 6.573], [10.136, 1.412, 7.024], [5.004, 1.098, 12.753], [1.48, 9.524, 10.252], [8.237, 4.099, 6.32], [4.528, 6.225, 8.695], [7.908, 9.868, 14.17], [8.641, 9.618, 8.181], [7.549, 8.554, 5.329], [0.194, 2.475, 11.584], [1.811, 2.473, 11.254], [0.167, 6.698, 8.715], [8.772, 8.165, 7.479], [3.753, 8.69, 9.156], [2.867, 9.983, 9.531], [9.89, 0.076, 7.902], [10.516, 3.733, 10.494], [-0.038, 9.774, 16.465], [0.75, 8.021, 7.919], [0.753, 10.084, 11.58], [8.317, 2.88, 13.259], [2.434, 0.303, 8.215], [7.201, 8.819, 10.707], [7.612, 7.954, 11.99], [1.561, 3.464, 9.927], [3.008, 4.195, 9.853], [5.025, 7.752, 8.74], [9.002, 6.321, 5.511], [6.019, 2.033, 10.439], [10.246, 2.674, 8.053], [0.063, 7.233, 11.858], [6.013, 2.256, 8.886], [1.504, 6.798, 12.501], [3.163, 4.462, 7.292], [1.73, 6.519, 14.091], [9.918, 2.899, 12.922], [6.399, 10.105, 11.236], [3.552, 1.296, 5.971], [1.809, 5.321, 6.99], [7.655, 1.726, 12.319], [9.44, 5.14, 6.539], [1.423, 5.681, 8.542], [2.34, 0.419, 6.605], [3.993, 6.046, 15.703], [8.935, 7.883, 5.87], [7.305, 10.165, 7.456], [3.67, 0.294, 10.68], [7.71, 4.338, 13.02], [4.047, 4.688, 8.684], [1.264, 8.144, 6.37], [5.156, 1.198, 7.989], [0.493, 4.634, 6.269], [6.203, 7.914, 9.82], [6.294, 1.13, 11.732], [2.819, 5.633, 16.777], [9.471, 5.82, 8.017], [0.996, 1.225, 6.199], [10.416, 8.448, 5.466], [0.537, 7.314, 17.764], [2.024, 6.709, 6.123], [6.22, 2.295, 5.861], [6.49, 9.203, 6.408], [7.465, 2.416, 8.177], [5.609, 8.139, 7.264], [10.408, 6.955, 10.277], [2.268, 9.375, 6.082], [1.198, 2.817, 8.41], [5.518, 10.246, 5.674], [4.219, 4.623, 26.22], [5.3, 4.566, 22.582], [6.704, 9.872, 24.453], [8.179, 2.872, 25.84], [9.189, 6.359, 22.06], [5.284, 8.129, 22.602], [3.271, 6.91, 14.506], [1.454, 2.869, 24.454], [4.221, 8.121, 26.217], [6.701, 2.873, 24.457], [9.426, 2.881, 24.252], [4.222, 1.122, 26.217], [2.505, 6.368, 20.629], [5.589, 4.623, 24.747], [4.179, 9.874, 24.26], [10.338, 6.07, 20.285], [7.804, 2.824, 20.622], [1.454, 6.369, 24.456], [1.779, 1.117, 26.267], [9.474, 1.124, 26.206], [5.301, 1.136, 22.599], [0.34, 4.619, 24.739], [5.291, 2.846, 20.625], [7.033, 8.123, 26.268], [1.778, 4.617, 26.269], [0.051, 1.124, 22.621], [2.774, 1.154, 22.32], [5.681, 9.464, 16.419], [9.176, 6.96, 18.71], [0.343, 8.118, 24.737], [4.175, 6.374, 24.262], [0.102, 2.86, 20.739], [6.666, 4.55, 18.733], [6.23, 8.026, 18.791], [6.579, 1.157, 20.885], [7.865, 9.878, 20.531], [6.528, 8.147, 20.93], [0.344, 1.118, 24.736], [7.034, 1.121, 26.267], [4.799, 4.805, 15.099], [8.023, 1.094, 22.38], [9.178, 9.914, 22.145], [3.951, 2.875, 22.15], [1.779, 8.12, 26.268], [3.728, 0.73, 17.132], [6.703, 6.372, 24.458], [1.456, 9.87, 24.451], [1.318, 4.597, 20.826], [7.937, 6.647, 20.308], [2.764, 4.568, 22.329], [9.472, 4.624, 26.213], [9.164, 2.878, 22.13], [9.474, 8.12, 26.208], [8.18, 6.37, 25.841], [4.174, 2.877, 24.262], [9.426, 6.373, 24.252], [7.032, 4.622, 26.27], [2.924, 2.868, 25.846], [8.18, 9.87, 25.838], [5.591, 1.121, 24.746], [9.43, 9.873, 24.252], [2.926, 9.868, 25.843], [0.146, 8.054, 22.448], [6.547, 4.512, 20.762], [2.634, 2.9, 20.464], [3.959, 6.29, 22.156], [2.926, 6.368, 25.846], [5.592, 8.122, 24.745], [3.969, 9.929, 22.167], [8.02, 4.728, 22.202], [0.073, 4.724, 22.544], [1.295, 1.128, 20.887], [7.637, 4.188, 17.167], [8.057, 8.114, 22.358], [1.295, 8.552, 16.561], [9.115, 3.264, 17.669], [8.181, 2.264, 14.753], [4.788, 8.456, 17.79], [2.747, 2.614, 18.344], [1.573, 4.225, 18.628], [0.009, 10.038, 20.63], [1.906, -0.067, 12.712], [6.684, 6.434, 14.216], [8.544, 0.185, 18.539], [0.789, 7.6, 14.946], [3.801, 10.071, 12.552], [5.663, 4.503, 13.293], [4.962, 0.644, 15.786], [1.935, 2.965, 16.459], [4.982, 6.965, 16.62], [5.317, 9.874, 20.704], [8.664, 8.791, 18.277], [9.485, 6.425, 12.771], [10.358, 8.839, 12.116], [8.136, 7.444, 13.765], [2.574, 9.842, 20.587], [5.391, 6.337, 20.755], [1.13, 4.658, 16.622], [1.493, 8.189, 20.877], [10.318, 0.89, 11.348], [8.027, 0.45, 16.635], [1.395, 5.023, 14.58], [6.791, 0.842, 18.791], [2.775, 8.13, 22.354], [3.716, 10.346, 14.579], [1.537, 1.288, 18.769], [8.512, 5.919, 17.206], [9.031, 0.482, 15.055]]}, "run_times": ["melt and quench of 2 cells with the learned potential PET-MAD, 64 runs (180 atoms): 2,871 to 10,060 s each on 4 vCPUs (AMD EPYC, Intel Xeon).", "r²SCAN relaxation, 128 runs (180 atoms): 181 to 1,734 s each on 16 vCPUs (AMD EPYC, Intel Xeon).", "HSE06 single point, 4 runs (180 atoms): 1,315 to 2,470 s each on 16 vCPUs (Intel Xeon)."]}